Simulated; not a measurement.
{"material": "Bi(0001) on Ga₂O₃(100) (β-gallia structure)", "family": "metal films on oxides and halides", "design": {"metal": "Bi(0001)", "substrate": "Ga2O3(100)"}, "interface": "Bi(0001) on Ga₂O₃(100) (β-gallia structure)", "metal_structure": "α-arsenic", "model": "A clean film on a clean face, at 0 K. It is strained to a common cell with at least six of its atoms to a layer, and never to a smaller one or a multiple of that, even where the two lattices match, so it usually meets the face at many different sites. The work of adhesion is the work to part them, or twice the metal's surface energy if that is less. The contact angle follows from it by the Young–Dupré equation.", "method": "r²SCAN+rVV10 with PAW, in the DFT code. The learned potential PET-MAD searched for the face's reconstruction and the film's placing, and DFT relaxed the lowest that it found, with the ceramic's lower half held and the film's outer layers rigid. There is no dipole correction. Each material's crystal, the ceramic's surface energy and the metal's were calculated once beforehand, and aren't among this design's timed runs. The crystals are from the DFT code, and a surface energy whose method isn't given above is from the DFT code.", "check_against_measurements": {"summary": "The work of adhesion was compared with published wetting, mostly read at second hand (Harding 1970, Ogino 1973, Li 1992, Gladkikh 2015, and others). Nearly all is of liquid drops, whose works were divided by 0.78, the median ratio of the liquids' measured tensions to the calculated surface energies. On 46 pairs, changes were 0.73 J/m² off, against 0.84 for predicting none, but changes of substrate alone were no better than predicting none, and Fe, Co and Ni on silica came out about 1 J/m² too low. So the least change is supported only for a change of metal. A single contact angle, fitted to all pairs, does better, at 0.60. Pairs that reacted in the laboratory were left out, though some are allowed here, such as Ti on MgO. The angle was not scored, and the height and the barrier are unchecked. Three pairs that were found later, on Y₂O₃ and BaTiO₃, were missed by 0.4 to 0.6 J/m², and leave those figures nearly as they are. Only 16 of the listed crystals were compared, so the rest are unchecked, as are films of Sb, Bi and compounds.", "properties": {"work of adhesion": {"bar": "missed, with an error in a change of 0.73 J/m² where at most 0.45 was allowed, and 73% of signs right where 80% were needed", "least_change_taken_as_resolved": "0.8 J/m²"}}, "failed": {"a work of adhesion's change between two substrates": "an error in a change of 0.68 J/m², against a bar of 0.45 and 0.60 for predicting no change"}}, "warnings": ["A barrier below about 1 eV may be no barrier at all, since r²SCAN's Fermi level stops near its own conduction edge, which lies up to 0.8 eV below HSE06's.", "There is no spin–orbit coupling, which weakens the bonds of metallic bismuth, and lowers the conduction edge of a compound of lead or bismuth."], "work_of_adhesion_J_per_m2": 0.36, "work_to_part_J_per_m2": 0.36, "work_to_part_before_sides_relax_J_per_m2": 0.37, "work_to_part_by_PET_MAD_J_per_m2": 0.17, "given_back_as_sides_relax_J_per_m2": {"film": 0.01, "ceramic": 0.01}, "contact_angle_degrees": 81, "metal_surface_energy_J_per_m2": 0.31, "ceramic_surface_energy_mean_of_both_faces_J_per_m2": 0.88, "first_layer_above_highest_ceramic_atom_angstrom": 2.96, "first_layer_to_nearest_ceramic_atom": {"Bi–O": {"least_angstrom": 3.1, "mean_angstrom": 3.25, "film_atoms": 6, "film_atoms_near_the_least": 6, "near_means_within_angstrom": 0.35}, "Bi–Ga": {"least_angstrom": 3.26, "mean_angstrom": 3.66, "film_atoms": 6, "film_atoms_near_the_least": 3, "near_means_within_angstrom": 0.35}}, "in_the_top_angstrom_of_a_cell_of_the_bare_face": "2 O and 2 Ga", "area_angstrom2": 105.4, "film_principal_strains": [0.0306, -0.0368], "angle_as_laid_between_film_shortest_in_plane_bond_and_face_shortest_repeat_degrees": 0.0, "k_mesh": [3, 2, 1], "electron_barrier_with_HSE06_edges_eV": 0.61, "ceramic_HSE06_gap_on_its_mesh_eV": 4.28, "barrier_range_over_the_middle_atoms_eV": 0.55, "barrier_definition": "The bulk's HSE06 conduction edge, lined up on the electrostatic potential at the slab's middle atoms, less the slab's r²SCAN+rVV10 Fermi level. The range is the span of those atoms' line-ups. That span is between single sites of a thin, relaxed slab, and isn't the mean's error. In 173 test designs the innermost atoms alone moved the mean by at most about 0.25 eV.", "crystals": ["Ga₂O₃ is indexed in C2/m, with a = 12.210 Å, b = 3.032 Å, c = 5.794 Å, β = 103.8°, as DFT relaxed it.", "Bi is indexed in R-3m, with a = 4.521 Å, c = 12.034 Å, as DFT relaxed it. It started from the Crystallography Open Database's entry 9009658, which PET-MAD relaxed first."], "structure_relaxed_by_PET_MAD": {"cell_angstrom": [[-9.097, 0.0, 0.0], [-3.032, -11.588, 0.0], [0.0, 0.0, 34.205]], "elements": ["O", "O", "O", "O", "O", "O", "O", "O", "O", "O", "O", "O", "Ga", "Ga", "Ga", "Ga", "Ga", "Ga", "Ga", "Ga", "Ga", "Ga", "Ga", "Ga", "O", "O", "O", "O", "O", "O", "O", "O", "O", "O", "O", "O", "Ga", "Ga", "Ga", "Ga", "Ga", "Ga", "Ga", "Ga", "Ga", "Ga", "Ga", "Ga", "O", "O", "O", "O", "O", "O", "O", "O", "O", "O", "O", "O", "O", "O", "O", "O", "O", "O", "O", "O", "O", "O", "O", "O", "Ga", "Ga", "Ga", "Ga", "Ga", "Ga", "Ga", "Ga", "Ga", "Ga", "Ga", "Ga", "O", "O", "O", "O", "O", "O", "O", "O", "O", "O", "O", "O", "Ga", "Ga", "Ga", "Ga", "Ga", "Ga", "Ga", "Ga", "Ga", "Ga", "Ga", "Ga", "O", "O", "O", "O", "O", "O", "O", "O", "O", "O", "O", "O", "Bi", "Bi", "Bi", "Bi", "Bi", "Bi", "Bi", "Bi", "Bi", "Bi", "Bi", "Bi", "Bi", "Bi", "Bi", "Bi", "Bi", "Bi", "Bi", "Bi", "Bi", "Bi", "Bi", "Bi", "Bi", "Bi", "Bi", "Bi", "Bi", "Bi", "Bi", "Bi", "Bi", "Bi", "Bi", "Bi"], "positions_angstrom": [[-9.098, -0.172, 5.5], [-6.066, -0.172, 5.5], [-9.098, -5.966, 5.5], [-3.034, -0.172, 5.5], [-6.066, -5.966, 5.5], [-3.034, -5.966, 5.5], [-9.095, -2.681, 5.521], [-6.063, -2.681, 5.521], [-9.095, -8.475, 5.521], [-3.031, -2.681, 5.521], [-6.063, -8.475, 5.521], [-3.031, -8.475, 5.521], [-7.582, -1.424, 5.765], [-4.549, -1.424, 5.765], [-7.582, -7.218, 5.765], [-1.517, -1.424, 5.765], [-4.549, -7.218, 5.765], [-10.614, -7.218, 5.765], [-9.096, -4.329, 6.404], [-6.063, -4.329, 6.404], [-9.096, -10.123, 6.404], [-3.031, -4.329, 6.404], [-6.063, -10.123, 6.404], [-3.031, -10.123, 6.404], [-7.58, -4.338, 7.475], [-4.548, -4.338, 7.475], [-7.58, -10.132, 7.475], [-1.515, -4.338, 7.475], [-4.548, -10.132, 7.475], [-10.612, -10.132, 7.475], [-7.58, -1.391, 7.658], [-4.548, -1.391, 7.658], [-7.58, -7.186, 7.658], [-1.515, -1.391, 7.658], [-4.548, -7.186, 7.658], [-10.612, -7.186, 7.658], [-9.096, -1.428, 8.669], [-6.064, -1.428, 8.669], [-9.096, -7.222, 8.669], [-3.032, -1.428, 8.669], [-6.064, -7.222, 8.669], [-3.032, -7.222, 8.669], [-7.581, -4.239, 9.451], [-4.548, -4.239, 9.451], [-7.581, -10.033, 9.451], [-1.516, -4.239, 9.451], [-4.548, -10.033, 9.451], [-10.613, -10.033, 9.451], [-9.097, -3.031, 9.529], [-6.064, -3.031, 9.529], [-9.097, -8.825, 9.529], [-3.032, -3.031, 9.529], [-6.064, -8.825, 9.529], [-3.032, -8.825, 9.529], [-9.097, -5.636, 9.618], [-6.064, -5.636, 9.618], [-9.097, -11.43, 9.618], [-3.032, -5.636, 9.618], [-6.064, -11.43, 9.618], [-3.032, -11.43, 9.618], [-7.58, -4.458, 11.468], [-4.548, -4.46, 11.467], [-7.58, -10.256, 11.467], [-1.514, -4.46, 11.467], [-4.547, -10.256, 11.467], [-10.612, -10.256, 11.468], [-7.579, -1.242, 11.551], [-4.548, -1.241, 11.548], [-7.579, -7.034, 11.545], [-1.514, -1.241, 11.549], [-4.547, -7.035, 11.545], [-10.612, -7.035, 11.544], [-9.096, -0.042, 11.641], [-6.064, -0.041, 11.642], [-9.096, -5.834, 11.638], [-3.032, -0.042, 11.642], [-6.064, -5.834, 11.637], [-3.032, -5.834, 11.638], [-7.578, -2.856, 12.387], [-4.548, -2.856, 12.381], [-7.577, -8.65, 12.375], [-1.508, -2.856, 12.384], [-4.545, -8.65, 12.377], [-10.611, -8.65, 12.376], [-9.093, -2.888, 13.427], [-6.062, -2.887, 13.423], [-9.094, -8.686, 13.41], [-3.03, -2.888, 13.411], [-6.062, -8.687, 13.412], [-3.029, -8.686, 13.414], [-9.095, -5.74, 13.615], [-6.063, -5.738, 13.614], [-9.093, -11.535, 13.626], [-3.03, -5.745, 13.614], [-6.064, -11.532, 13.625], [-3.031, -11.536, 13.624], [-7.578, -5.745, 14.663], [-4.546, -5.753, 14.662], [-7.578, -11.549, 14.68], [-1.514, -5.754, 14.664], [-4.546, -11.549, 14.675], [-10.612, -11.553, 14.672], [-9.093, -2.865, 15.318], [-6.062, -2.865, 15.31], [-9.095, -8.66, 15.29], [-3.03, -2.863, 15.292], [-6.061, -8.66, 15.294], [-3.029, -8.655, 15.298], [-7.577, -1.599, 15.591], [-4.542, -1.602, 15.587], [-7.579, -7.394, 15.562], [-1.52, -1.601, 15.584], [-4.551, -7.394, 15.569], [-10.607, -7.394, 15.574], [-7.574, -4.125, 15.604], [-4.539, -4.125, 15.589], [-7.577, -9.914, 15.61], [-1.519, -4.124, 15.589], [-4.545, -9.915, 15.605], [-10.61, -9.915, 15.597], [-9.686, -3.317, 18.796], [-12.261, -7.246, 18.779], [-14.793, -11.098, 18.743], [-14.312, -3.313, 18.809], [-16.823, -7.196, 18.811], [-10.214, -11.071, 18.789], [-12.556, -12.325, 20.386], [-12.047, -4.628, 20.34], [-14.587, -8.523, 20.365], [-17.085, -12.337, 20.414], [-16.593, -4.622, 20.431], [-10.035, -8.495, 20.409], [-7.038, -1.991, 23.081], [-9.565, -5.854, 23.081], [-12.092, -9.716, 23.081], [-11.586, -1.991, 23.081], [-14.113, -5.854, 23.081], [-16.64, -9.716, 23.081], [-9.396, -3.278, 24.694], [-11.923, -7.141, 24.694], [-14.45, -11.004, 24.694], [-13.945, -3.278, 24.694], [-16.471, -7.141, 24.694], [-9.902, -11.004, 24.694], [-12.26, -12.292, 27.092], [-11.755, -4.566, 27.092], [-14.282, -8.429, 27.092], [-16.808, -12.292, 27.092], [-16.303, -4.566, 27.092], [-9.733, -8.429, 27.092], [-7.038, -1.991, 28.705], [-9.565, -5.854, 28.705], [-12.092, -9.716, 28.705], [-11.586, -1.991, 28.705], [-14.113, -5.854, 28.705], [-16.64, -9.716, 28.705]]}, "structure_relaxed_by_DFT": {"cell_angstrom": [[-9.097, 0.0, 0.0], [-3.032, -11.588, 0.0], [0.0, 0.0, 34.205]], "elements": ["O", "O", "O", "O", "O", "O", "O", "O", "O", "O", "O", "O", "Ga", "Ga", "Ga", "Ga", "Ga", "Ga", "Ga", "Ga", "Ga", "Ga", "Ga", "Ga", "O", "O", "O", "O", "O", "O", "O", "O", "O", "O", "O", "O", "Ga", "Ga", "Ga", "Ga", "Ga", "Ga", "Ga", "Ga", "Ga", "Ga", "Ga", "Ga", "O", "O", "O", "O", "O", "O", "O", "O", "O", "O", "O", "O", "O", "O", "O", "O", "O", "O", "O", "O", "O", "O", "O", "O", "Ga", "Ga", "Ga", "Ga", "Ga", "Ga", "Ga", "Ga", "Ga", "Ga", "Ga", "Ga", "O", "O", "O", "O", "O", "O", "O", "O", "O", "O", "O", "O", "Ga", "Ga", "Ga", "Ga", "Ga", "Ga", "Ga", "Ga", "Ga", "Ga", "Ga", "Ga", "O", "O", "O", "O", "O", "O", "O", "O", "O", "O", "O", "O", "Bi", "Bi", "Bi", "Bi", "Bi", "Bi", "Bi", "Bi", "Bi", "Bi", "Bi", "Bi", "Bi", "Bi", "Bi", "Bi", "Bi", "Bi", "Bi", "Bi", "Bi", "Bi", "Bi", "Bi", "Bi", "Bi", "Bi", "Bi", "Bi", "Bi", "Bi", "Bi", "Bi", "Bi", "Bi", "Bi"], "positions_angstrom": [[-9.098, -0.172, 5.5], [-6.066, -0.172, 5.5], [-9.098, -5.966, 5.5], [-3.034, -0.172, 5.5], [-6.066, -5.966, 5.5], [-3.034, -5.966, 5.5], [-9.095, -2.681, 5.521], [-6.063, -2.681, 5.521], [-9.095, -8.475, 5.521], [-3.031, -2.681, 5.521], [-6.063, -8.475, 5.521], [-3.031, -8.475, 5.521], [-7.582, -1.424, 5.765], [-4.549, -1.424, 5.765], [-7.582, -7.218, 5.765], [-1.517, -1.424, 5.765], [-4.549, -7.218, 5.765], [-10.614, -7.218, 5.765], [-9.096, -4.329, 6.404], [-6.063, -4.329, 6.404], [-9.096, -10.123, 6.404], [-3.031, -4.329, 6.404], [-6.063, -10.123, 6.404], [-3.031, -10.123, 6.404], [-7.58, -4.338, 7.475], [-4.548, -4.338, 7.475], [-7.58, -10.132, 7.475], [-1.515, -4.338, 7.475], [-4.548, -10.132, 7.475], [-10.612, -10.132, 7.475], [-7.58, -1.391, 7.658], [-4.548, -1.391, 7.658], [-7.58, -7.186, 7.658], [-1.515, -1.391, 7.658], [-4.548, -7.186, 7.658], [-10.612, -7.186, 7.658], [-9.096, -1.428, 8.669], [-6.064, -1.428, 8.669], [-9.096, -7.222, 8.669], [-3.032, -1.428, 8.669], [-6.064, -7.222, 8.669], [-3.032, -7.222, 8.669], [-7.581, -4.239, 9.451], [-4.548, -4.239, 9.451], [-7.581, -10.033, 9.451], [-1.516, -4.239, 9.451], [-4.548, -10.033, 9.451], [-10.613, -10.033, 9.451], [-9.097, -3.031, 9.529], [-6.064, -3.031, 9.529], [-9.097, -8.825, 9.529], [-3.032, -3.031, 9.529], [-6.064, -8.825, 9.529], [-3.032, -8.825, 9.529], [-9.097, -5.636, 9.618], [-6.064, -5.636, 9.618], [-9.097, -11.43, 9.618], [-3.032, -5.636, 9.618], [-6.064, -11.43, 9.618], [-3.032, -11.43, 9.618], [-7.582, -4.455, 11.451], [-4.55, -4.461, 11.446], [-7.58, -10.26, 11.444], [-1.512, -4.46, 11.448], [-4.546, -10.26, 11.447], [-10.614, -10.26, 11.448], [-7.58, -1.254, 11.532], [-4.55, -1.25, 11.519], [-7.58, -7.042, 11.505], [-1.512, -1.252, 11.524], [-4.548, -7.046, 11.504], [-10.612, -7.046, 11.505], [-9.095, -0.051, 11.641], [-6.064, -0.051, 11.642], [-9.096, -5.84, 11.63], [-3.031, -0.052, 11.641], [-6.064, -5.841, 11.628], [-3.031, -5.843, 11.629], [-7.584, -2.86, 12.401], [-4.556, -2.858, 12.376], [-7.58, -8.65, 12.356], [-1.503, -2.86, 12.385], [-4.545, -8.651, 12.363], [-10.617, -8.651, 12.364], [-9.096, -2.888, 13.432], [-6.062, -2.886, 13.416], [-9.096, -8.69, 13.377], [-3.032, -2.888, 13.385], [-6.064, -8.692, 13.379], [-3.033, -8.683, 13.393], [-9.096, -5.743, 13.573], [-6.062, -5.744, 13.568], [-9.091, -11.538, 13.597], [-3.03, -5.76, 13.57], [-6.065, -11.534, 13.593], [-3.032, -11.541, 13.595], [-7.577, -5.746, 14.626], [-4.546, -5.761, 14.626], [-7.577, -11.555, 14.663], [-1.515, -5.758, 14.631], [-4.549, -11.558, 14.654], [-10.61, -11.563, 14.652], [-9.096, -2.873, 15.349], [-6.06, -2.871, 15.322], [-9.096, -8.664, 15.264], [-3.03, -2.871, 15.273], [-6.063, -8.666, 15.267], [-3.032, -8.656, 15.288], [-7.574, -1.603, 15.559], [-4.534, -1.609, 15.542], [-7.578, -7.404, 15.478], [-1.53, -1.606, 15.545], [-4.564, -7.4, 15.512], [-10.597, -7.399, 15.515], [-7.568, -4.138, 15.556], [-4.53, -4.137, 15.527], [-7.582, -9.915, 15.566], [-1.537, -4.137, 15.535], [-4.544, -9.915, 15.553], [-10.614, -9.913, 15.54], [-9.577, -3.304, 18.543], [-12.184, -7.264, 18.498], [-14.737, -11.099, 18.464], [-14.286, -3.292, 18.565], [-16.743, -7.174, 18.569], [-10.119, -11.074, 18.505], [-12.472, -12.295, 20.115], [-11.976, -4.62, 20.025], [-14.504, -8.53, 20.113], [-17.007, -12.32, 20.18], [-16.52, -4.615, 20.217], [-9.954, -8.504, 20.151], [-7.089, -1.988, 22.631], [-9.616, -5.851, 22.631], [-12.143, -9.713, 22.631], [-11.637, -1.988, 22.631], [-14.164, -5.851, 22.631], [-16.691, -9.713, 22.631], [-9.448, -3.276, 24.244], [-11.974, -7.138, 24.244], [-14.501, -11.001, 24.244], [-13.996, -3.276, 24.244], [-16.523, -7.138, 24.244], [-9.953, -11.001, 24.244], [-12.311, -12.289, 26.642], [-11.806, -4.563, 26.642], [-14.333, -8.426, 26.642], [-16.86, -12.289, 26.642], [-16.354, -4.563, 26.642], [-9.784, -8.426, 26.642], [-7.089, -1.988, 28.255], [-9.616, -5.851, 28.255], [-12.143, -9.713, 28.255], [-11.637, -1.988, 28.255], [-14.164, -5.851, 28.255], [-16.691, -9.713, 28.255]]}, "run_times": ["search of a film's placings with PET-MAD (156 atoms): 86 s on 16 vCPUs (AMD EPYC).", "r²SCAN+rVV10 relaxation of a slab, 5 runs (36 to 156 atoms): 29 to 436 s each on 16 vCPUs (AMD EPYC, Intel Xeon).", "r²SCAN+rVV10 relaxation of a joined cell (156 atoms): 276 s on 16 vCPUs (AMD EPYC).", "r²SCAN+rVV10 relaxation of a bare slab, 2 runs (120 atoms): 107 to 181 s each on 16 vCPUs (AMD EPYC, Intel Xeon).", "r²SCAN+rVV10 relaxation of a bare film in the DFT code, 2 runs (36 atoms): 42 to 94 s each on 16 vCPUs (AMD EPYC).", "r²SCAN+rVV10 single point of a crystal (10 atoms): 9 s on 16 vCPUs (Intel Xeon).", "HSE06 single point of a crystal (10 atoms): 11 s on 16 vCPUs (AMD EPYC).", "r²SCAN+rVV10 single point of a joined cell (156 atoms): 95 s on 16 vCPUs (AMD EPYC)."]}